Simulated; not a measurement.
{"formula": "Ba3Au", "space_group": "Cmcm", "property": "Bader charges", "method": {"name": "r²SCAN+rVV10, with Bader's analysis of the density", "program": "our DFT code", "known_error": "In our tests on over 100 crystals, our DFT code's and VASP's mean charges of an element differed by 0.01 e in the median, and by about 0.3 e at most, in perchlorates, where our DFT code's match a calculation with all the electrons."}, "notes": ["Sites are numbered by element in the order of the structure's list, and are given only where an element's atoms differ by 0.05 e or more.", "A Bader charge is not an oxidation state: in a salt it's usually smaller, and in an alloy it also counts how the atoms share the space.", "Our own script averages the atoms' charges, and gives any maximum of the density on a bond between two like atoms of a non-metal or metalloid to those atoms.", "The values leave out spin–orbit coupling.", "The remaining notes are on the crystal's structure and ground state.", "r²SCAN+rVV10 can give a metal moments that are too large, or that the real one lacks, and can choose the wrong order."], "caution": "Some of these results are doubtful; see the notes after them.", "structure": {"cell": {"a": 4.458, "b": 14.679, "c": 11.338}, "sites": [["Ba", "4c", 0, 0.0879, 0.25], ["Ba", "8f", 0, 0.3576, 0.0755], ["Au", "4c", 0, 0.7512, 0.25]], "relaxed_in": "r²SCAN+rVV10", "starting_structure": "a calculated one from the Alexandria database"}, "values": {"mean_charges_e": null}, "ground_state": {"method": "r²SCAN+rVV10", "program": "our DFT code", "energy_above_hull_meV_per_atom": 8, "magnetic_order": "ferromagnetic", "kind_of_order_is_decided_in_this_method": false}, "notes_on_the_results": {"notes": ["A run for this analysis departs from the ground state's: a moment differs by 0.51 μB. So one of the two isn't converged, or they are in different states. For that reason its figures, which follow, don't count as the crystal's values.", "Bader charges, in e, as each element's mean: Ba +0.62 and Au −1.87.", "Where an element's atoms differ, their charges by site are: Ba1 +0.57 and Ba2 +0.65.", "The atoms' regions have mean volumes, in Å³, of: Ba 45.7 and Au 48.4.", "The remaining notes are on the crystal's structure and ground state.", "Another structure of this formula, one from our own calculations in space group P6_322, lies 8 meV per atom below the crystal.", "The magnetic order is undecided, since a rougher run with opposed spins, which are slight within the atomic spheres, ended near or below parallel spins and wasn't followed up."]}, "run_times": {"this_property": ["Our DFT code, r²SCAN+rVV10 single point with Bader charges, 2 runs (8 atoms, 288 k-points, spin-polarised): 1.8 to 2.9 min each on 16 vCPUs (AMD EPYC)."]}}